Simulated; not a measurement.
{"formula": "C4H8N6O2", "space_group": "P2_1/c", "property": "band gap", "method": {"name": "HSE06, without phonons or spin–orbit coupling, but for the values that name the coupling", "program": "dft", "known_error": "In our tests on crystals of molecules or rare-gas atoms, HSE06's gap was 2 to 4.6 eV narrower than our G₀W₀'s and 3.8 narrower than one measured band gap, though 0.3 above one edge of absorption."}, "caution": "The crystal's structure or ground state is in some doubt; see the notes after the results.", "values": {"band_gap_eV": 5.63, "gap_type": "direct", "valence_top_at": "Γ", "conduction_bottom_at": "Γ", "least_direct_gap_eV": 5.63, "band_gap_with_spin_orbit_eV": 5.63}, "structure": {"cell": {"a": 3.68, "b": 15.89, "c": 11.669, "beta": 103.31}, "sites": [["C", "4e", 0.055, 0.0299, 0.2638], ["C", "4e", 0.0742, 0.6891, 0.0146], ["C", "4e", 0.2543, 0.1916, 0.0491], ["C", "4e", 0.3351, 0.1953, 0.672], ["H", "4e", -0.0098, 0.0912, 0.6092], ["H", "4e", 0.1494, 0.0931, 0.2437], ["H", "4e", 0.2095, 0.0847, 0.9509], ["H", "4e", 0.3143, 0.6848, 0.6657], ["H", "4e", 0.4036, 0.5866, 0.0804], ["H", "4e", 0.4037, 0.0952, 0.7824], ["H", "4e", 0.4116, 0.6722, 0.1754], ["H", "4e", 0.5129, 0.0771, 0.0897], ["O", "4e", 0.2081, 0.5021, 0.8612], ["O", "4e", 0.2017, 0.498, 0.3146], ["N", "4e", -0.0135, 0.7672, 0.0378], ["N", "4e", 0.0814, 0.1513, 0.5893], ["N", "4e", 0.33, 0.1121, 0.0287], ["N", "4e", 0.3211, 0.6464, 0.094], ["N", "4e", 0.4228, 0.2251, 0.1544], ["N", "4e", 0.4928, 0.1551, 0.7691]], "relaxed_in": "r²SCAN+rVV10", "starting_structure": "a measured one from the Crystallography Open Database"}, "ground_state": {"method": "r²SCAN+rVV10", "program": "dft", "energy_above_hull_meV_per_atom": 40, "band_gap_eV": 4.66, "magnetic_order": "none"}, "notes_on_the_results": {"notes": ["Spin–orbit coupling doesn't change the gap in r²SCAN on this structure, and so is taken not to change HSE06's.", "The remaining notes are on the crystal's structure and ground state.", "Its volume ends 7% smaller and its cell's a ends 7% shorter than in the measured structure from which it began. The calculation leaves out thermal and zero-point expansion."]}, "run_times": {"this_property": ["HSE06 single point with band energies (80 atoms, 10 k-points, bands at 8 k-points): 42 s on 32 vCPUs (Intel Xeon).", "r²SCAN single point, 2 runs (80 atoms): 11 s (16 k-points) and 31 s (60 k-points) on 16 vCPUs (Intel Xeon).", "r²SCAN single point with band energies, 2 runs (80 atoms, 16 k-points): 17 s (bands at 5 k-points) and 47 s (bands at 57 k-points) on 16 vCPUs (Intel Xeon).", "r²SCAN+SOC single point with band energies (80 atoms, 16 k-points, with a search for the band edges over many further k-points): 40 s on 16 vCPUs (Intel Xeon).", "Together these used 61 vCPU-minutes.", "Of these, the runs added for a study of the band edges with spin–orbit coupling (methods run: r²SCAN, r²SCAN+SOC) used 39 vCPU-minutes.", "A calculation may also rest on runs that weren't added for it."]}}